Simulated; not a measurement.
{"formula": "SrZn2Si2", "space_group": "I4/mmm", "property": "orbital make-up of the electronic states", "method": {"name": "r²SCAN, with Löwdin's projections of the states", "program": "our DFT code", "known_error": "In our tests on 61 crystals, our DFT code and VASP agreed within 0.05 eV on a centre and 1 point on a share nine times in ten, but another choice of orbitals often changes a share by 10 to 60% of itself, and typically moves a centre by 0.1 eV, or by 0.3 for an early metal's d and 0.7 for a metal's p."}, "notes": ["Our DFT code projects the states on free atoms' orbitals, made orthogonal by Löwdin's method, and our own script averages over energy, so counts and shares are approximate.", "A shell's centre is the mean energy of the middle 80% of its filled states, over all its element's atoms, and its marks are the means around their 10% and 90% points. Its count includes its share of the bonds, so a formally empty shell has one too.", "In our tests against measurement (in arXiv:1505.05245 and arXiv:2007.11150), r²SCAN put the d states of Zn and Cd 1.6 to 3.2 eV too high.", "Energies are from the Fermi level, and states are counted down to −17 eV. A shell may have gaps between its marks, so its centre is a mean and needn't be a level. Weight in a distant band can pull a mark far out, and the centre too.", "Densities of states are of both spins, and are converged to about 5%, except beside narrow peaks and in dips. Those at the Fermi level are averaged over about 0.1 eV, so beside a steep edge they take in its tail.", "The rest of the states lies in shells that aren't named, such as most elements' outer s, or in no orbital, as between the atoms. Most metals' empty p shells aren't projected on, so their neighbours' counts and shares take in part of that weight.", "The empty d shell of Sr is projected on for the shares, and not for the counts.", "The d shell of Sr is wide enough to take in part of the neighbours' states, so its weight at the Fermi level can be too high."], "caution": "The crystal's structure or ground state is in some doubt; see the notes after the results.", "values": {"filled_shells": {"Zn 3d": {"electrons_per_atom": 10.0, "centre_eV": -8.02, "lower_mark_eV": -8.4, "upper_mark_eV": -7.7}, "Si 3p": {"electrons_per_atom": 3.9, "centre_eV": -3.44, "lower_mark_eV": -7.3, "upper_mark_eV": -1.2}}, "states_at_the_fermi_level_per_eV_per_atom": 0.16, "mean_states_per_eV_per_atom_in_ranges_from_the_fermi_level": {"−1.5 to 0 eV": 0.23, "−0.3 to 0 eV": 0.16, "0 to 0.3 eV": 0.13, "0 to 1.5 eV": 0.33}, "shares_at_the_fermi_level_percent": {"Si 3p": 46, "Sr 4d": 18, "Zn 3d": 2, "the rest": 33}, "states_at_the_fermi_level_per_eV_per_atom_of_its_element": {"Sr 4d": 0.14, "Zn 3d": 0.008, "Si 3p": 0.18}}, "structure": {"cell": {"a": 4.327, "c": 10.152}, "sites": [["Sr", "2a", 0, 0, 0], ["Zn", "4d", 0, 0.5, 0.25], ["Si", "4e", 0, 0, 0.3821]], "relaxed_in": "r²SCAN", "starting_structure": "a calculated one from the Alexandria database"}, "ground_state": {"method": "r²SCAN", "program": "our DFT code", "energy_above_hull_meV_per_atom": 0, "magnetic_order": "none"}, "notes_on_the_results": {"notes": ["Within 1.5 eV of the Fermi level the density of states, per eV and atom and averaged over about 0.1 eV, is highest (0.48) at +1.35 eV. Within 1.5 eV of the Fermi level it is lowest (0.12) at +0.15 eV.", "The remaining notes are on the crystal's structure and ground state.", "Learned potentials relaxed some other structures of this formula and put them higher, and DFT didn't calculate them, so one may still be lower."]}, "run_times": {"this_property": ["Our DFT code, r²SCAN single point with density of states, 2 runs (5 atoms, 9×9×9 k-mesh, 17×17×17 k-mesh for the density of states): 21 to 26 s each on 4 vCPUs (AMD EPYC).", "Of these, the runs added for the analysis of the shells (methods run: r²SCAN) used 84 vCPU-seconds.", "Of these, the runs added for the analysis of the Fermi level (methods run: r²SCAN) used 1.7 vCPU-minutes.", "A calculation may also rest on runs that weren't added for it."]}}